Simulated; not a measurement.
{"material": "amorphous SiO₂/largely crystalline HfO₂ with an oxide layer of 75% Ac and 25% Mg", "family": "dipole layers between amorphous silica and largely crystalline hafnia", "design": {"dopant": "Mg", "codopant": "Ac", "share": 75}, "added_cations_1e14_per_cm2": {"Ac": 5.44, "Mg": 1.81}, "method": "Learned potentials made this structure. NEP89 quenched the two films, and PET-MAD relaxed them, and then, with every mass set to 25 u, melted the middle of the stack at 5000 K, held it at 3200 K for 4.5 ps, cooled it to 1400 K in 9 ps and then to 100 K, and relaxed it. r²SCAN in our DFT code at 500 eV (PAW, Γ point, dipole correction) then relaxed it for up to 12 steps, towards 0.12 eV/Å. Atoms tagged 0 stayed where the potentials put them, and those tagged 2 moved as one body. The undoped stacks' and crystalline oxides' values were calculated beforehand in our DFT code, with the same PAW files. A threshold shift is the vacuum step of a blank, which is the same stack with a layer of HfO₂, less this stack's.", "check_against_measurements": {"summary": "This method missed its check against measured shifts twice. At first, against the stack with no layer, only three of La, Al, Y, Mg and Sc had the right sign, where four were asked. The blank was brought in after that, and Ti, Ta, Sr and three lanthanides were tried, the last with Y standing in for them in the melt. Differences between layers were then 0.32 V off (root mean square), where 0.25 was allowed and predicting no change gives 0.44. Against the blank, ten of the 11 shifts were too negative, and two of the three measured as positive weren't reproduced. The most negative shift was about twice the largest reported for it, and for the four new elements with negative measured shifts, differences were no better than predicting none. So the check supports a large change's direction, and not its size. Most measured doses are unknown, and two values are inferred from abstracts. The other elements, and the gap, thickness and energy, are unchecked.", "properties": {"threshold shift": {"bar": "missed, with differences between layers 0.32 V off, where 0.25 was allowed and predicting no change gives 0.44, and two of three measured positive shifts not reproduced", "least_change_taken_as_resolved": "0.75 V"}}}, "limits": "There is no silicon channel, gate metal or fixed charge, and the layer was put at the interface by hand. The potentials have no explicit long-range electrostatics. PET-MAD's energies favour large dipoles more than r²SCAN's do, so it probably exaggerates differences between layers. The slab's free faces can set its gap. The melt's height is fixed by an assumed volume for each oxide, which the added thickness mostly repeats.", "zero_of_the_shifts": "The blank only adds HfO₂ to HfO₂, which should shift nothing, yet its vacuum step lies 0.26 ± 0.05 V from that of the stack with no layer, for an unknown cause. So the zero of these shifts is unsure by about that much, and those from the blank were mostly more negative than the measured ones.", "cells": 127, "threshold_shift_V": {"mean": -0.437, "standard_error": 0.076}, "added_thickness_angstrom": {"mean": 2.903, "standard_error": 0.02}, "slab_gap_r2SCAN_plus_HSE06_opening_eV": {"mean": 4.789, "standard_error": 0.054}, "energy_per_cation_from_crystalline_oxide_eV": {"mean": -0.505, "standard_error": 0.032}, "single_cells_shifts_V": [-1.46, -1.51, 0.24, -1.54, -0.47, 0.28, -1.28, 0.69, 0.01, -0.81, 0.68, -0.81, -0.65, -0.45, -0.29, 1.36, -0.19, -0.85, 0.05, 0.54, -0.08, 0.52, -0.61, -0.63, -0.58, 0.97, 0.11, -0.3, -0.12, 0.04, 0.18, -1.43, -1.42, -0.32, -0.9, -0.04, -0.1, 0.14, -1.56, -1.3, 0.53, 0.86, 0.24, 1.14, -0.41, 0.9, -0.15, 0.78, -1.31, -0.71, -0.16, -1.47, -0.51, 0.45, 0.13, -0.11, -2.04, -1.13, -0.16, -0.99, -1.05, -0.74, 0.58, 0.45, -0.86, -0.28, 1.19, -3.06, -1.96, 0.41, 0.04, -0.11, -0.07, -0.21, -1.16, -1.2, -1.01, -2.97, -1.25, 0.49, 0.18, -0.02, -0.78, -0.01, 0.27, -1.76, 1.02, -0.4, -0.18, -0.89, -1.95, -1.14, 0.04, -0.79, -2.05, -0.09, -0.73, 0.33, 0.78, -1.73, -1.28, -0.25, -0.02, -1.58, -1.12, -1.39, -1.22, -1.8, 0.99, -0.36, -0.28, -1.51, -1.01, 0.49, 0.33, 0.12, -0.55, -0.84, -0.51, -1.12, -0.18, 0.65, -0.49, -0.62, -0.78, -0.66, 0.13], "report": "Means over 127 cells, each ± its standard error. Of its oxygens, 46% also bind Si and 60% Hf. Its depths have a standard deviation of 2.1 Å.\nMg: effective coordination number 4.1, with Mg–O bonds of 2.01 Å. Of its oxygens, 55% also bind Si and 46% Hf. Its depths have a standard deviation of 2.2 Å.\nAgainst the stack with no layer, Si–O–Si bridges change by −2.6 ± 0.2 a cell, and oxygens on just one Si by +5.2 ± 0.3. Against the blank, whose HfO₂ itself opens about two bridges, they change by −0.5 ± 0.2 and +1.1 ± 0.4.\nThickness added to the stack with no layer: +2.90 ± 0.02 Å. The melt was held 2.93 Å taller, by an assumed 40.3 Å³ for each added cation with its oxygen, so this thickness mostly repeats an input.\nGap of the whole slab: 4.79 ± 0.05 eV, against 5.09 in the blank. It is r²SCAN's mean of 3.79 eV, plus the 1.00 eV that HSE06 adds in 4 of the cells.\nIn r²SCAN the highest filled state lies 94% on O, with 17% in the two unmelted outer layers. In r²SCAN the lowest empty state lies 49% on O, 41% on Hf, 5% on Si, with 64% in the two unmelted outer layers. A state's shares are as our DFT code divides it among the atoms, and another division would give other shares.\nEnergy to take in a cation from Ac₂O₃ (space group 164, relaxed in r²SCAN in VASP) and MgO (space group 225, relaxed in r²SCAN in VASP): −0.51 ± 0.03 eV. It includes what the fast quench leaves in the glass.\nr²SCAN's root mean square force on the melted atoms was 0.41 eV/Å before it relaxed them. The largest force left in a cell has a median of 0.10 eV/Å, and is at most 2.62.", "run_times": ["melt and quench of 2 cells with the learned potential PET-MAD, 64 runs (163 atoms): 2,132 to 4,833 s each on 4 vCPUs (AMD EPYC, Intel Xeon).", "r²SCAN relaxation in our DFT code, 127 runs (163 atoms): 269 to 2,180 s each on 16 vCPUs (AMD EPYC, Intel Xeon).", "HSE06 single point in our DFT code, 4 runs (163 atoms): 701 to 1,604 s each on 16 vCPUs (AMD EPYC, Intel Xeon)."]}